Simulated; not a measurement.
{"formula": "YPO4", "space_group": "I4_1/amd", "property": "the phonon spectrum, its stability, and the vibrational entropy and zero-point energy", "method": {"name": "harmonic phonons, starting from the crystal as relaxed in r²SCAN", "program": "dft", "settings": {"functional": "PBEsol"}, "run_in": "PBEsol", "as_run": ["The crystal was first relaxed again in that method, from 11.97 to 11.88 Å³ per atom.", "The LO–TO splitting is from Born charges and ε∞ found by perturbation theory with PBEsol."], "by_quantity": ["standard entropy: PBEsol, harmonic, at 298 K, on the crystal relaxed again in that", "heat capacity: PBEsol, harmonic, at constant volume, at 298 K, on the crystal relaxed again in that", "highest phonon at Γ without LO–TO splitting: PBEsol, harmonic, on the crystal relaxed again in that"], "in_general": "Force constants come from frozen waves, after relaxing the crystal again if the functional is another, and the LO–TO splitting from Born charges. Anharmonicity is left out, so a structure that heat keeps stable can have imaginary modes. Soft modes depend strongly on the cell, and therefore on the functional. Nine in ten simple crystals' entropies lie within 6% of measured ones (76 tests; CRC Handbook; Robie and Hemingway, 1995). The DFT code gives the forces and Born charges. Our own scripts find the force constants and frequencies at the calculated wavevectors. phonopy interpolates between them, and the scripts sum over its modes."}, "notes": ["Harmonic phonons with PBEsol, by frozen waves at 4 distinct wavevectors, interpolated by phonopy from a superlattice that is at least 11 Å across. The crystal was first relaxed again in that method, from 11.97 to 11.88 Å³ per atom. The LO–TO splitting is from Born charges and ε∞ found by perturbation theory with PBEsol.", "Dispersion: every mode's frequency in cm⁻¹ along three lines from Γ, in the reciprocal axes of the conventional cell, up to the wave that doubles the primitive cell. A point with * is interpolated. At ζ = 0 the modes have the field of a long wave along that line."], "structure": {"origin_choice": 2, "cell": {"a": 6.904, "c": 6.026}, "sites": [["Y", "4a", 0, 0.75, 0.125], ["P", "4b", 0, 0.25, 0.375], ["O", "16h", 0, 0.0754, 0.2157]], "relaxed_in": "r²SCAN", "starting_structure": "a measured one from the Crystallography Open Database"}, "values": {"has_no_imaginary_phonon_by_PBEsol": true, "lowest_optical_phonon_at_Γ_(negative_if_imaginary)_by_PBEsol_in_cm⁻¹": 111, "highest_phonon_at_Γ_without_the_LO_shift_by_PBEsol_in_cm⁻¹": 1036, "lowest_phonon_among_the_waves_that_double_the_cell_(negative_if_imaginary)_by_PBEsol_in_cm⁻¹": 70, "most_imaginary_phonon_(negative_or_0_if_there_is_none)_by_PBEsol_in_cm⁻¹": 0, "top_of_the_phonon_spectrum_by_PBEsol_in_cm⁻¹": 1160, "mean_phonon_frequency_by_PBEsol_in_cm⁻¹": 472, "ratio_of_the_lowest_phonon_gap's_upper_edge_to_its_lower_(1_if_there_is_no_gap)_by_PBEsol": 1.11, "zero-point_energy_by_PBEsol_in_meV_per_atom": 87.8, "vibrational_entropy_at_298_K_by_PBEsol_in_J/(K·mol_of_atoms)": 15.9, "harmonic_heat_capacity_at_298_K_by_PBEsol_in_J/(K·mol_of_atoms)": 16.7}, "notes_on_the_results": {"notes": ["Structure in PBEsol: {\"group\": \"I4_1/amd\", \"origin\": 2, \"cell\": {\"a\": 6.891, \"c\": 6.001}, \"sites\": [[\"Y\", \"4a\", 0, 0.75, 0.125], [\"P\", \"4b\", 0, 0.25, 0.375], [\"O\", \"16h\", 0, 0.0745, 0.2138]]} Neighbours: Y has 8 O (4 at 2.30 and 4 at 2.37 Å) [distorted YO₈ triangular dodecahedron]. P has 4 O at 1.55 Å. O has 1 P at 1.55 Å and 2 Y at 2.30 and 2.37 Å. The shortest Y–Y distance is 3.76 Å.", "Stability: no mode is imaginary at the wavevectors that were calculated, and the interpolation finds none between them, though it can miss a weak instability to a uniform strain.", "At Γ the optical modes are at 111, 149 (×2), 180, 203 (×2), 218 (×2), 220, 289 (×2), 298, 306, 310, 328 (×2), 392, 465, 491 (×2), 534, 549 (×2), 607, 625, 956, 966 (×2), 969, 997 (×2), 1036 and 1036 cm⁻¹. That is without the field of a longitudinal wave, with which the highest is 1160 cm⁻¹. No mode elsewhere is higher.", "On the zone's boundary, where a wave doubles the cell, the lowest mode at each point is 70 cm⁻¹ at q = (0, 0, 1), 101 cm⁻¹ at q = (1/2, 0, 1/2) and 125 cm⁻¹ at q = (1/2, 1/2, 0). The softest has 59% of its kinetic energy on Y, 27% on O and 14% on P, and moves the atoms mostly perpendicular to c. Y moves furthest. Here q is in the reciprocal axes of the conventional cell.", "Branches, with each element's share of their kinetic energy: 20 from 0 to 419 cm⁻¹ (60% O, 29% Y, 10% P); 6 from 465 to 555 cm⁻¹ (83% O, 16% P); 2 from 607 to 649 cm⁻¹ (72% O, 26% P); 8 from 951 to 1160 cm⁻¹ (69% O, 31% P). The widest gap between them spans 302 cm⁻¹. The lowest gap runs from 419 to 465 cm⁻¹, and the frequency of its upper edge is 1.11 times that of its lower edge.", "The mean frequency is 472 cm⁻¹. By element it is 198 for Y, 634 for P and 501 for O. At 298 K the root-mean-square displacement along one axis, averaged over all directions, is 0.063 Å for Y, 0.061 Å for P and 0.084 Å for O.", "The zero-point energy is 87.8 meV per atom, and the vibrational free energy, with it, is 67 meV per atom at 298 K, −6 at 600 K and −154 at 1000 K. At 298 K the entropy is 15.9 and the heat capacity at constant volume 16.7 J/(K·mol of atoms), which is 67% of 3R. These leave out anharmonicity and thermal expansion.", "Along (ζ, 0, 0), ζ = 0: 0 (×3), 111, 149 (×2), 180, 203 (×2), 218, 220, 279, 289 (×2), 298, 306, 310, 328, 359, 392, 465, 491, 507, 534, 549 (×2), 607, 625, 956, 966, 969, 997 (×2), 1036, 1036, 1093; ζ = 1/2*: 51, 106, 150, 154, 163, 174, 176, 184, 206, 209, 215, 242, 285, 291, 293, 308, 310, 318, 336, 370, 490, 494, 509, 523, 536, 554, 617, 629, 955, 961, 963, 992, 1005, 1032, 1054, 1086; ζ = 1: 70 (×2), 142 (×2), 191 (×2), 201 (×2), 203 (×2), 207 (×2), 294 (×2), 299 (×2), 313 (×2), 342 (×2), 489 (×2), 503 (×2), 555 (×2), 622 (×2), 958 (×2), 958 (×2), 1013 (×2), 1081 (×2).", "Along (ζ, ζ, 0), ζ = 0: as above; ζ = 1/4*: 79, 87, 103, 133, 158, 160, 175, 203, 205, 210, 217, 259, 281, 288, 298, 306, 321, 323, 340, 380, 481, 502, 515, 523, 535, 547, 614, 625, 954, 965, 970, 990, 1019, 1037, 1039, 1085; ζ = 1/2: 125 (×2), 148 (×2), 178 (×2), 187 (×2), 199 (×2), 221 (×2), 290 (×2), 302 (×2), 308 (×2), 353 (×2), 504 (×2), 517 (×2), 534 (×2), 622 (×2), 957 (×2), 978 (×2), 1039 (×2), 1057 (×2).", "Along (0, 0, ζ), ζ = 0: 0 (×3), 111, 149 (×2), 180, 203 (×2), 218 (×2), 220, 289 (×2), 306, 310, 328 (×2), 392, 419, 465, 491 (×2), 534, 549 (×2), 625, 636, 956, 966 (×2), 969, 997 (×2), 1036, 1160; ζ = 1/2*: 97 (×2), 131 (×2), 140, 171 (×2), 209, 215, 228, 234 (×2), 285, 300 (×2), 315, 319, 330 (×2), 376, 478, 496 (×2), 500, 538 (×2), 632, 647, 961, 962, 972 (×2), 993 (×2), 1024, 1149; ζ = 1: 70 (×2), 142 (×2), 191 (×2), 201 (×2), 203 (×2), 207 (×2), 294 (×2), 299 (×2), 313 (×2), 342 (×2), 489 (×2), 503 (×2), 555 (×2), 622 (×2), 958 (×2), 958 (×2), 1013 (×2), 1081 (×2)."]}, "run_times": {"this_calculation": ["PBEsol single point, 30 runs: from 5 s (12 atoms, 4×4×4 k-mesh) to 22 s (24 atoms, 32 k-points) on 4 vCPUs (Intel Xeon), summing to 8.0 min.", "PBEsol relaxation (12 atoms, 4×4×4 k-mesh, 7 steps): 9 s on 4 vCPUs (Intel Xeon).", "PBEsol single point with band energies, 3 runs (12 atoms, 4×4×4 k-mesh): from 5 s (bands at 10 k-points) to 14 s (bands at 61 k-points) on 4 vCPUs (Intel Xeon), summing to 26 s.", "PBEsol DFPT permittivity and Born charges with their ground state (12 atoms, 4×4×4 k-mesh, further k-points of its own for the field's response): 9 s on 4 vCPUs (Intel Xeon).", "phonopy, phonon spectrum and thermal properties from given force constants (12 atoms): 2 s on 4 vCPUs (AMD EPYC).", "phonopy, phonon dispersion from given force constants (12 atoms): 2 s on 4 vCPUs (AMD EPYC).", "Together these used 35 vCPU-minutes."]}}